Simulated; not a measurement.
{"subject": "A step of wet etching: the Ge–Si bond of GeH–Si at a corner of a ten-atom cage cut from silicon and capped with H, as on a (111) face, with Si elsewhere, attacked in water by HF₂⁻, with 3 further water molecules", "context": "The cluster is a free molecule that stands for one site of SiGe, with no lattice to hold it. The etchant is met in buffered and dilute HF. Clusters and etchants are crossed systematically, so this needn't be a workable etch, and one step's rate isn't a film's etch rate.", "cluster_smiles": "[SiH2]1[SiH]2[SiH2][SiH]3[SiH2][SiH]1[SiH2][GeH:1]([SiH2]2)[SiH2:2]3", "etchant_smiles": "[F-:3].F", "numbered_atoms": "1 is the centre, 2 leaves it, and 3 or an atom like it attacks. Protons on N, O, S and halogens are free to move, so the names are of the starting forms.", "total_charge": -1, "method": {"search": "A learned potential (OrbMol-v2), with a correction for the solvent that we fitted to DFT, searched at random for the complexes, intermediates and saddles, with protons passing directly or by way of the other molecules. It kept only paths on which the named etchant breaks the named bond, though a water may bind the centre too, and which leave the cluster's other bonds whole. So an attack by another of the molecules, on another bond or on a capping group may be faster. Most of that search ran on a quicker network that we taught to copy the potential, which then refined the lowest. All structures are closed shells, so no path by way of radicals, or of the solid's own electrons and holes, was searched.", "structures_and_vibrations": "B3LYP-D4 in PySCF, in a C-PCM continuum of water with SMD's radii (but at least 2 Å for metals), then converged the lowest candidates, followed each saddle downhill to both its ends by relaxations in short steps, and gave the vibrations, by differences of its forces. Its basis is def2-SVP on H to F, and def2-TZVP on heavier atoms without the main groups' f functions, with diffuse functions on N, chalcogens and halogens. Every structure, vibration and energy here is from DFT or beyond. ", "energies": "Final energies are single points by PySCF, in the def2-TZVPD basis with density fitting, in SMD's continuum of water at 25 °C, with SMD18's radii for Br and I and at least 2 Å for each metal. Elements past Kr have def2's scalar-relativistic core potentials, and there is no other relativity, no spin–orbit coupling and no counterpoise correction. The second continuum is C-PCM, with 1.2 times the van der Waals radii (1.32 Å for H, and at least 2.4 Å for metals) and no surface tensions. The values in a vacuum are on the same structures. There most ions with two or more negative charges don't bind their last electrons, which only the basis holds in.", "charges_and_bond_orders": "Charges, Wiberg's bond orders (both in intrinsic atomic orbitals) and frontier levels are ωB97M-V's in SMD. Atoms are numbered by their lines in that point's own structure, and angles are in degrees.", "free_energies": "A free energy adds to each method's energy the zero-point and thermal terms of a rigid rotor and harmonic oscillator, with Grimme's free-rotor entropy for soft modes, at 1 mol/L. Each state is the lowest arrangement that was found for it, with no symmetry number or entropy of conformers, so values are for one bond. Changes of conformer and of hydrogen bonds, the moves of protons away from an intermediate's centre or within the reactants' and products' complexes, and a metal's uptake of water are all taken to be fast.", "barriers_and_rates": "The barrier is the largest rise in free energy along the path, from the separate reactants, their complex, or any intermediate that is reached before that rise's top. B3LYP-D4, with estimated thermal terms, judges which minima off the path are so reached. But where such a minimum seemed deep enough to raise the barrier, and its way in lay within about 30 kJ/mol of that top, ωB97M-V at 25 °C settles it for all methods. Every method's barrier is along the path that is lowest by ωB97M-V, which needn't be its own lowest. Rates are Eyring's, with no tunnelling or recrossing. The continuum is that of pure water at 25 °C at every temperature, which is a rough stand-in for a hot or concentrated bath, and its own entropy is counted in the energy. Bringing molecules together costs a gas's entropy here, so a barrier from the separate reactants probably grows too fast with temperature, by roughly 15 kJ/mol in 100 K, and these rates give no reliable activation energy."}, "known_errors": "These calculations missed their check against measurements, in every method. On 31 measured rates of molecules in water, ωB97M-V's barriers are 13 kJ/mol (17%) off on average, which is over a hundredfold in rate. It orders 49 of 53 clearly different pairs of molecules' rates rightly, but its differences are about as far off as the measured ones are large. Against 19 etch rates of Si, Ge and their compounds, each taken as one site's barrier, it's 27 kJ/mol (30%) off, and orders only 16 of 21 clear pairs rightly, so it doesn't predict selectivities. Its 22 activation energies are 30 kJ/mol (51%) too low on average. No molecule tested an oxidation, fluoride's attack on Si, or any bond of Si or Ge but Si–O, and nothing tested HfO₂, ZrO₂, a low-k film or any III–V compound but AlN. For bonds of Ge, ωB97M-V rightly makes SiGe slower than Si in TMAH, but with a barrier 40 kJ/mol (46%) too high. That of Ge in H₂O₂ is 57 (83%) too high, which wrongly makes it slower than Si there, though it really etches far faster. In our own tests, three new searches in place of the one, with an earlier and less thorough way of following them up, moved 102 barriers by 4 kJ/mol (6%) on average, 13 of them by over 10, and by at most 26. Converging and vibrating the structures again in a triple-zeta basis on every atom moved 21 smaller cases' barriers by 1.2 kJ/mol (1.4%) on average, and by at most 4. The forces leave out the grid's response. Adding it, on a finer grid, moved 34 structures' free energies by 0.3 kJ/mol on average (0.4% of a typical barrier), and by at most 3.", "separate_reactants": {"about": "The zero of every level is the cluster alone at 1 mol/L, and the etchant together with its waters at 1 mol/L, each in the continuum. The etchant's waters are arranged as in a further search, for forms with fewer hydrogen bonds, whose softer vibrations lower the free energy. ", "cluster": {"centre": "Ge8", "centre's_charge": -0.1, "centre's_neighbours": [{"atoms": "Ge8–Si10", "group": "SiH₂(Si), which leaves", "length_ang": 2.395, "bond_order": 0.99, "charge": 0.28}, {"atoms": "Ge8–Si7", "group": "SiH₂(Si)", "length_ang": 2.395, "bond_order": 0.99, "charge": 0.28, "angle_from_the_leaving_atom": 109}, {"atoms": "Ge8–Si9", "group": "SiH₂(Si)", "length_ang": 2.395, "bond_order": 0.99, "charge": 0.28, "angle_from_the_leaving_atom": 109}, {"atoms": "Ge8–H22", "group": "H", "length_ang": 1.548, "bond_order": 0.96, "charge": -0.04, "angle_from_the_leaving_atom": 110}], "highest_filled_eV": -9.39, "lowest_empty_eV": 0.417}, "etchant_with_its_waters": {"molecules": "HF₂⁻ + 3 H₂O", "highest_filled_eV": -11.33, "imaginary_modes_counted_as_real_per_cm": ["52i"]}}, "mechanism": "direct: no adduct of the new group was found to lie on the path", "lowest_path_found": [{"point": "the reactants' complex", "molecules": "GeSi₉H₁₆ + HF₂⁻ + 3 H₂O", "free_energy_at_25_C_kJ_per_mol": {"ωB97M-V": 38.3, "PBE0-D3(BJ)": 35.8, "r²SCAN-D4": 34.9, "LC-ωPBE-D3(BJ)": 38.4, "ωB97M-V in C-PCM": 44.5}, "energy_without_thermal_terms_by_ωB97M-V_kJ_per_mol": -29.1, "centre": "Ge8", "centre's_charge": -0.1, "centre's_neighbours": [{"atoms": "Ge8–Si10", "group": "SiH₂(Si), which leaves", "length_ang": 2.394, "bond_order": 0.99, "charge": 0.27}, {"atoms": "Ge8–Si7", "group": "SiH₂(Si)", "length_ang": 2.394, "bond_order": 0.99, "charge": 0.28, "angle_from_the_leaving_atom": 111}, {"atoms": "Ge8–Si9", "group": "SiH₂(Si)", "length_ang": 2.396, "bond_order": 0.99, "charge": 0.28, "angle_from_the_leaving_atom": 108}, {"atoms": "Ge8–H27", "group": "H", "length_ang": 1.548, "bond_order": 0.96, "charge": -0.04, "angle_from_the_leaving_atom": 110}]}, {"point": "saddle 1", "what": "Between the two ends of its descents, Ge8–F11 forms, Ge8–Si10 breaks and H32 moves from F12 to Si10.", "unstable_mode_per_cm": "93i", "that_mode_mostly_changes": ["Si10–H32", "Ge8–Si10", "F12–H32"], "free_energy_at_25_C_kJ_per_mol": {"ωB97M-V": 178.5, "PBE0-D3(BJ)": 184.6, "r²SCAN-D4": 175.2, "LC-ωPBE-D3(BJ)": 198.7, "ωB97M-V in C-PCM": 181.2}, "energy_without_thermal_terms_by_ωB97M-V_kJ_per_mol": 121.9, "centre": "Ge8", "centre's_charge": 0.5, "centre's_neighbours": [{"atoms": "Ge8–Si10", "group": "SiH₂(Si), which leaves", "length_ang": 3.526, "bond_order": 0.08, "charge": -0.18}, {"atoms": "Ge8–Si7", "group": "SiH₂(Si)", "length_ang": 2.41, "bond_order": 0.97, "charge": 0.26, "angle_from_the_leaving_atom": 87}, {"atoms": "Ge8–Si9", "group": "SiH₂(Si)", "length_ang": 2.413, "bond_order": 0.96, "charge": 0.27, "angle_from_the_leaving_atom": 82}, {"atoms": "Ge8–F11", "group": "F", "length_ang": 1.871, "bond_order": 0.52, "charge": -0.6, "hydrogen_bonds_accepted": 1, "angle_from_the_leaving_atom": 173}, {"atoms": "Ge8–H27", "group": "H", "length_ang": 1.538, "bond_order": 0.94, "charge": -0.06, "angle_from_the_leaving_atom": 75}], "other_changing_bonds": [{"atoms": "Si10–H32", "length_ang": 1.942, "bond_order": 0.41}, {"atoms": "F12–H32", "length_ang": 1.079, "bond_order": 0.47}], "other_imaginary_modes_counted_as_real_per_cm": ["12i"]}, {"point": "the products' complex", "molecules": "GeSi₉H₁₇F₂⁻ + 3 H₂O", "free_energy_at_25_C_kJ_per_mol": {"ωB97M-V": 45.8, "PBE0-D3(BJ)": 77.2, "r²SCAN-D4": 54.6, "LC-ωPBE-D3(BJ)": 67.2, "ωB97M-V in C-PCM": 47.5}, "energy_without_thermal_terms_by_ωB97M-V_kJ_per_mol": -19.7, "centre": "Ge8", "centre's_charge": 0.59, "centre's_neighbours": [{"atoms": "Ge8–Si10", "group": "SiH₃(Si), which leaves", "length_ang": 4.625, "bond_order": 0, "charge": 0.4}, {"atoms": "Ge8–Si7", "group": "SiH₂(Si)", "length_ang": 2.391, "bond_order": 0.96, "charge": 0.25}, {"atoms": "Ge8–Si9", "group": "SiH₂(Si)", "length_ang": 2.392, "bond_order": 0.96, "charge": 0.25}, {"atoms": "Ge8–F11", "group": "F", "length_ang": 2.218, "bond_order": 0.22, "charge": -0.65, "hydrogen_bonds_accepted": 2}, {"atoms": "Ge8–F12", "group": "F", "length_ang": 1.908, "bond_order": 0.45, "charge": -0.68, "hydrogen_bonds_accepted": 0}, {"atoms": "Ge8–H27", "group": "H", "length_ang": 1.541, "bond_order": 0.94, "charge": -0.09}]}], "barrier": {"at_25_C_kJ_per_mol": {"ωB97M-V": 178.5, "PBE0-D3(BJ)": 184.6, "r²SCAN-D4": 175.2, "LC-ωPBE-D3(BJ)": 198.7, "ωB97M-V in C-PCM": 181.2}, "range_over_the_methods_kJ_per_mol": 23.5, "that_range_as_percent_of_ωB97M-V's_barrier": 13, "by_ωB97M-V_it_runs": "from the separate reactants to saddle 1", "its_parts_by_ωB97M-V_kJ_per_mol": {"energy_in_a_vacuum": 52.1, "the_continuum": 69.8, "zero_point_energy": -1.9, "thermal_enthalpy": -0.7, "minus_T_times_entropy": 59.2}, "the_same_rise_by_the_structures'_B3LYP-D4_kJ_per_mol": 191.7}, "rates": [{"celsius": 25, "barrier_by_ωB97M-V_kJ_per_mol": 178.5, "log10_of_the_rate_per_second_with_1_mol_per_L_of_etchant": {"ωB97M-V": -18.5, "PBE0-D3(BJ)": -19.5, "r²SCAN-D4": -17.9, "LC-ωPBE-D3(BJ)": -22.0, "ωB97M-V in C-PCM": -19.0}, "log10_of_the_dilute_rate_constant_from_the_separate_reactants_by_ωB97M-V_L_per_mol_s": -18.5}, {"celsius": 80, "barrier_by_ωB97M-V_kJ_per_mol": 189.3, "log10_of_the_rate_per_second_with_1_mol_per_L_of_etchant": {"ωB97M-V": -15.1, "PBE0-D3(BJ)": -16.0, "r²SCAN-D4": -14.7, "LC-ωPBE-D3(BJ)": -18.1, "ωB97M-V in C-PCM": -15.5}}], "net_reaction": {"about": "That bond's reaction with the neutral reagent, between separate molecules in the continuum with no explicit water, each at 1 mol/L but for water, which is pure. Against eight measured equilibria, ωB97M-V's net reactions are 28 kJ/mol (109%) too favourable for the four in which HF replaces a borate's OH, and 6 (47%) off on average for the rest. Against the NBS tables (Wagman et al., J. Phys. Chem. Ref. Data 11, Suppl. 2, 1982), ωB97M-V in SMD hydrates a lone HF 14 kJ/mol (43%) too weakly, and a water 4 kJ/mol (16%) too strongly, which by itself makes the side with HF too high.", "smiles": "F + [SiH2]1[SiH]2[SiH2][SiH]3[SiH2][SiH]1[SiH2][GeH]([SiH2]2)[SiH2]3 >> [F][GeH]1[SiH2][SiH]2[SiH2][SiH]([SiH3])[SiH2][SiH]([SiH2]2)[SiH2]1", "free_energy_at_25_C_kJ_per_mol": {"ωB97M-V": 8.1, "PBE0-D3(BJ)": 24.4, "r²SCAN-D4": 9.6, "LC-ωPBE-D3(BJ)": 21.3, "ωB97M-V in C-PCM": 12.0}, "energy_without_thermal_terms_by_ωB97M-V_kJ_per_mol": -16.0}, "other_saddles_or_held_points": {"about": "These are the structures' own B3LYP-D4 energies, with no thermal terms, above the reactants' complex. None is on the paths above.", "list": [{"between": ["the reactants' complex", "an intermediate with the bond broken and a new group on the centre"], "is_a_saddle": true, "energy_kJ_per_mol": 155.1, "changing_bonds_ang": ["Ge–Si 3.17", "Ge–F 1.89"]}, {"between": ["the products' complex", "an intermediate with the bond broken and a new group on the centre"], "is_a_saddle": true, "energy_kJ_per_mol": 160.3, "changing_bonds_ang": ["Si–H 1.88", "F–H 1.27", "O–H 1.11", "O–H 1.21"]}]}, "starts_in_the_search": 8896, "series": ["MH–M′ in a ten-atom cage, as on a (111) face, in which what changes is the elements", "GeH–Si at a corner of a ten-atom cage cut from silicon and capped with H, as on a (111) face, with Si elsewhere with each etchant"], "structures_ang": {"the separate cluster": ["Si -2.567 -0.672 -0.520", "Si -1.834 0.407 1.433", "Si -0.253 -0.946 2.520", "Si 1.576 -1.367 1.109", "Si 0.819 -2.434 -0.840", "Si -0.755 -1.093 -1.952", "Si 0.247 0.939 -2.561", "Ge 1.016 2.061 -0.590", "Si -0.846 2.457 0.862", "Si 2.602 0.664 0.536", "H -3.572 0.178 -1.217", "H -3.229 -1.958 -0.161", "H -2.997 0.637 2.340", "H -0.886 -2.236 2.913", "H 0.215 -0.272 3.763", "H 2.552 -2.250 1.812", "H 0.198 -3.741 -0.484", "H 1.972 -2.709 -1.743", "H -1.241 -1.806 -3.170", "H -0.735 1.797 -3.280", "H 1.393 0.687 -3.479", "H 1.679 3.405 -0.975", "H -0.386 3.161 2.092", "H -1.841 3.330 0.180", "H 3.097 1.349 1.763", "H 3.772 0.412 -0.350"], "the reactants' complex": ["Si -0.270 3.048 2.120", "Si -0.922 3.852 0.012", "Si -2.979 2.880 -0.570", "Si -2.789 0.541 -0.630", "Si -2.113 -0.230 1.482", "Si -0.047 0.710 2.079", "Si 1.610 0.163 0.512", "Ge 0.920 0.895 -1.660", "Si 0.689 3.279 -1.596", "Si -1.198 -0.053 -2.248", "F 3.830 -3.521 -0.373", "F 3.389 -3.586 1.868", "O 1.739 -3.108 -1.937", "O 0.701 -3.395 2.361", "O -0.351 -3.629 -0.230", "H 1.025 3.669 2.516", "H -1.290 3.441 3.133", "H -1.074 5.335 0.072", "H -4.015 3.274 0.425", "H -3.415 3.384 -1.903", "H -4.113 -0.056 -0.977", "H -3.136 0.159 2.494", "H -2.028 -1.716 1.473", "H 0.349 0.228 3.434", "H 1.877 -1.294 0.508", "H 2.874 0.863 0.875", "H 1.984 0.494 -2.712", "H 1.996 3.904 -1.252", "H 0.275 3.791 -2.931", "H -1.094 -1.534 -2.345", "H -1.617 0.462 -3.581", "H 3.606 -3.551 0.772", "H 2.541 -3.227 -1.366", "H 1.767 -2.183 -2.222", "H 0.308 -3.451 1.461", "H 1.668 -3.450 2.205", "H 0.367 -3.391 -0.869", "H -1.062 -2.995 -0.402"], "saddle 1": ["Si -0.065 2.150 -2.654", "Si -1.520 2.969 -1.003", "Si -3.614 1.935 -1.236", "Si -3.412 -0.376 -0.917", "Si -2.024 -1.181 -2.622", "Si 0.098 -0.187 -2.510", "Si 1.224 -0.790 -0.540", "Ge 0.720 0.613 1.354", "Si -0.487 2.685 1.087", "Si -2.529 -0.752 1.248", "F 2.427 1.321 1.647", "F -0.514 -2.806 2.102", "O 2.165 -2.921 2.627", "O 3.963 -0.820 2.503", "O 5.419 -1.559 0.286", "H 1.284 2.765 -2.503", "H -0.585 2.524 -3.999", "H -1.672 4.444 -1.189", "H -4.549 2.515 -0.230", "H -4.133 2.308 -2.585", "H -4.762 -0.985 -1.135", "H -2.591 -0.914 -3.977", "H -1.845 -2.658 -2.508", "H 0.938 -0.682 -3.642", "H 1.006 -2.219 -0.212", "H 2.684 -0.585 -0.762", "H 0.528 -0.085 2.711", "H 0.585 3.718 1.183", "H -1.414 2.888 2.228", "H -3.746 -1.340 1.926", "H -2.605 0.657 1.783", "H -1.113 -1.994 1.722", "H 2.483 -3.567 1.978", "H 1.214 -2.804 2.413", "H 3.484 -0.008 2.245", "H 3.266 -1.517 2.560", "H 4.802 -1.456 -0.454", "H 4.894 -1.285 1.078"], "the products' complex": ["Si 1.354 1.146 -1.000", "Si -0.223 2.112 0.441", "Si -1.988 2.832 -0.931", "Si -2.922 1.081 -2.187", "Si -1.275 -0.126 -3.347", "Si 0.491 -0.812 -1.959", "Si -0.220 -2.449 -0.426", "Ge -0.489 -1.598 1.793", "Si -1.003 0.709 2.162", "Si -4.124 -0.356 -0.783", "F 1.549 -0.800 1.437", "F -2.191 -2.359 2.202", "O 2.855 1.109 2.659", "O 3.599 -1.879 0.223", "O 5.210 0.044 1.519", "H 2.695 0.975 -0.393", "H 1.517 2.113 -2.129", "H 0.368 3.333 1.066", "H -3.062 3.468 -0.115", "H -1.471 3.868 -1.871", "H -3.880 1.659 -3.176", "H -0.724 0.743 -4.427", "H -1.911 -1.302 -4.005", "H 1.528 -1.421 -2.845", "H -1.488 -3.066 -0.906", "H 0.806 -3.529 -0.386", "H 0.216 -2.356 2.934", "H -0.355 1.128 3.436", "H -2.471 0.897 2.334", "H -3.214 -0.970 0.212", "H -4.766 -1.444 -1.568", "H -5.186 0.386 -0.052", "H 2.755 0.973 3.613", "H 2.315 0.390 2.238", "H 3.688 -2.788 0.543", "H 2.791 -1.523 0.678", "H 4.759 -0.681 1.033", "H 4.467 0.491 1.983"]}, "run_times": ["search by a learned potential (OrbMol-v2) plus a model of solvation (38 atoms): 847 s on 32 vCPUs (AMD EPYC).", "convergence of saddles, with the descents to their ends, by B3LYP-D4 in C-PCM water, in PySCF, 3 runs (38 atoms): 1,904 to 2,333 s each on 32 vCPUs (AMD EPYC).", "relaxation of the lowest candidates by B3LYP-D4 in C-PCM water, in PySCF, 2 runs (38 atoms): 1,474 to 1,820 s each on 32 vCPUs (Intel Xeon).", "vibrations by B3LYP-D4 in C-PCM water, in PySCF, 8 runs (26 to 38 atoms): 870 to 1,950 s each on 32 vCPUs (AMD EPYC, Intel Xeon).", "def2-TZVPD single points in PySCF, in four functionals in SMD water, and in ωB97M-V also in C-PCM and a vacuum, 5 runs (38 atoms): 786 to 1,214 s each on 16 vCPUs (AMD EPYC).", "search by a learned potential (OrbMol-v2) plus a model of solvation, 3 runs (12 to 28 atoms): 35 to 333 s each on 16 vCPUs (AMD EPYC, Intel Xeon).", "relaxation of the lowest candidates by B3LYP-D4 in C-PCM water, in PySCF, 2 runs (26 to 28 atoms): 82 to 694 s each on 16 vCPUs (AMD EPYC, Intel Xeon).", "relaxation of the lowest candidates by B3LYP-D4 in C-PCM water, in PySCF, 2 runs (2 to 12 atoms): 12 to 105 s each on 4 vCPUs (AMD EPYC).", "vibrations by B3LYP-D4 in C-PCM water, in PySCF, 2 runs (2 to 12 atoms): 7 to 189 s each on 4 vCPUs (AMD EPYC).", "search by a learned potential (OrbMol-v2) plus a model of solvation (2 atoms): 11 s on 4 vCPUs (AMD EPYC).", "def2-TZVPD single points in PySCF, in four functionals in SMD water, and in ωB97M-V also in C-PCM and a vacuum, 2 runs (26 to 28 atoms): 538 to 620 s each on 8 vCPUs (AMD EPYC).", "def2-TZVPD single points in PySCF, in four functionals in SMD water, and in ωB97M-V also in C-PCM and a vacuum, 2 runs (2 to 12 atoms): 11 to 116 s each on 4 vCPUs (AMD EPYC, Intel Xeon)."]}